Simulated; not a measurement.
{"formula": "LiCuHfSe3", "space_group": "P2_1/m", "property": "spin–orbit splittings at the band edges", "method": {"name": "r²SCAN with spin–orbit coupling", "program": "dft", "known_error": "In our tests on 11 semiconductors with no atom heavier than tellurium, r²SCAN's split-off energies were typically 5% under the measured ones (in Carrier and Wei, arXiv:cond-mat/0403409), while its gaps are usually too narrow, and its spin splittings have had only one test against measurement (Sakano et al., arXiv:1205.3005)."}, "notes": ["The bands, and so the gap, were made self-consistent with spin–orbit coupling, with no atom moved.", "The crystal has an inversion, which with time reversal keeps every level twofold, so no band's spins are split.", "Coordinates of k are in the reciprocal axes of the conventional cell.", "The remaining notes are on the crystal's structure and ground state.", "r²SCAN puts Cu's and Ag's filled d levels too high, so such a compound's gap is typically 0.6 to 1.1 eV too narrow, and can close."], "structure": {"cell": {"a": 7.508, "b": 3.769, "c": 9.091, "beta": 104.44}, "sites": [["Li", "2e", 0.2417, 0.25, 0.296], ["Cu", "2e", 0.0831, 0.25, 0.5897], ["Hf", "2e", 0.687, 0.25, 0.1755], ["Se", "2e", 0.0765, 0.25, 0.8513], ["Se", "2e", 0.5795, 0.25, 0.8563], ["Se", "2e", 0.7365, 0.25, 0.4712]], "relaxed_in": "r²SCAN", "starting_structure": "a calculated one from the Alexandria database"}, "values": {"r²SCAN_gap_without_the_coupling_eV": 0.47, "r²SCAN_gap_with_the_coupling_eV": 0.47, "valence_top_at": "Γ", "conduction_bottom_at": "zone-boundary point k = (0, 0, 0.5)", "valence_spin_splitting_meV": 0, "valence_spin_splitting_coefficient_α_eV_Å": 0, "conduction_spin_splitting_meV": 0, "conduction_spin_splitting_coefficient_α_eV_Å": 0}, "ground_state": {"method": "r²SCAN", "program": "dft", "energy_above_hull_meV_per_atom": 7, "magnetic_order": "none"}, "notes_on_the_results": {"notes": ["Without the coupling, neither edge is a threefold level that lies clear of the other bands, so no split-off energy is given."]}, "run_times": {"this_property": ["r²SCAN+SOC single point with band energies (12 atoms, 60 k-points, with a search for the band edges over many further k-points): 18 s on 16 vCPUs (Intel Xeon)."]}}